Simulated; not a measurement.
{"formula": "Ca3Al3NbSi2O14", "space_group": "P321", "property": "second-order optical susceptibility", "method": {"name": "r²SCAN perturbation theory to third order, for the electrons at low frequency with the ions held", "program": "The DFT code, with our own scripts for the figures over directions", "known_error": "In our tests on 17 crystals with gaps over 1.5 eV in r²SCAN, a main entry was typically 15% from the one measured with infrared light and at worst 3 times it, in NaNO₂, and small entries were far rougher."}, "notes": ["The response has local fields but no excitons, and keeps r²SCAN's own gap, which is about 4.5 eV on its k-mesh, though a mesh can miss the band edges.", "d is half of χ⁽²⁾, in Voigt's notation with x along a and z along c. Symmetry, and Kleinman's at low frequency, gives the entries that aren't listed, and all change sign in the inverted crystal.", "A powder's d is Kurtz and Perry's root mean square over orientations, which ignores phase matching. The largest d is a size, without its sign.", "Miller's ratio is the powder's d over the cube of the mean linear susceptibility.", "The remaining notes are on the crystal's structure and ground state.", "In a wide-gap oxide of Ti, V, Nb, Ta, Mo or W, the gap in r²SCAN is typically 0 to 15% below the measured edge of absorption, by our tests."], "structure": {"cell": {"a": 8.011, "c": 4.911}, "sites": [["Ca", "3e", 0.4232, 0, 0], ["Al", "3f", 0.7435, 0, 0.5], ["Nb", "1a", 0, 0, 0], ["Si", "2d", "1/3", "2/3", 0.4558], ["O", "2d", "1/3", "2/3", 0.7812], ["O", "6g", 0.0905, 0.2269, 0.7579], ["O", "6g", 0.155, 0.6835, 0.3197]], "relaxed_in": "r²SCAN", "starting_structure": "a calculated one from the Materials Cloud three-dimensional crystals database, as copied in the data set Massive Atomic Diversity"}, "values": {"powder_d_pm_per_V": 0.57, "largest_d_with_pump_and_harmonic_polarised_alike_pm_per_V": 0.82, "light_polarised_for_that_d": "along a", "d_pm_per_V": {"d11": -0.82}, "refractive_indices_for_light_polarised": {"across c": 1.76, "along c": 1.811}, "miller_ratio_pm_per_V": 0.056}, "ground_state": {"method": "r²SCAN", "program": "dft", "energy_above_hull_meV_per_atom": 17, "magnetic_order": "none"}, "run_times": {"this_property": ["r²SCAN DFPT Raman tensors and χ⁽²⁾ with their ground state (23 atoms, 16 k-points, 36-point k-mesh for the density and further k-points of its own for the field's response): 89 s on 16 vCPUs (AMD EPYC)."]}}